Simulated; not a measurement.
{"step": "SiH3CH3* → CH3* + SiH3*", "covered_by": "PF3*, 5 in the cell, or 3.7 a nm²", "face": "Mo₃Si(110)", "about": "Part of a network of reactions for the thermal atomic layer deposition of Mo3Si on itself. The slab was cut from the crystal at rev-vdW-DF2's lattice (a = 4.891 Å), and is 6.7 Å thick, with its lowest 44% of atoms held and Si outermost. In rev-vdW-DF2 it had the lowest surface energy of 15 endings of 5 low-index faces that aren't polar, each in its smallest cell, at chemical potentials midway between those of the film's equilibria with its two neighbouring solids. In rev-vdW-DF2's tests of this slab with Cl, CO and an adatom, a finer k-mesh than the energies' moved an energy of adsorption by up to 0.008 eV (0.5%), a wider cell (where the site was the same) by 0.005 eV (0.3%), and more held layers by 0.05 eV (3.1%), where the percentages are of those energies' mean size.", "method": "Plane-wave PAW DFT in our DFT code. rev-vdW-DF2 made the structures and vibrations, from starts that learned potentials proposed, and r²SCAN+rVV10, optB88-vdW and RPBE are single points on those structures. optB88-vdW is close kin to rev-vdW-DF2, so their agreement shows little. RPBE has no dispersion, so it binds large fragments too weakly, to the slab and to each other. A star marks what is adsorbed. Energies are electronic, with no zero-point energy unless they say so. PET-MAD ran with D3 dispersion. The slab is Mo48Si24, with its lowest 32 atoms held, in a cell of 1.35 nm² by 25 Å, with a dipole correction. Its k-mesh is 2×2 shifted for structures and 3×3 shifted for energies, which are extrapolated from a Gaussian smearing of 0.2 eV. Each energy had a search for lower electronic states. rev-vdW-DF2's also tested for a magnet, and the other methods have spin only where it found one. In a bond or a structure the slab's atoms are marked (s) and the layer's (l), and z is from the slab's highest atom under the layer alone. Atoms count as bonded within 1.22 times the sum of their covalent radii plus 0.1 Å, and hollows of different stacking aren't told apart. Wavenumbers are with the slab held still, so by the reduced mass the stretch of a bond to one of its atoms is too low, by up to about half where that atom is much the lighter. The layer is held still too, so the stretch of a heavy atom's bond to one of its light atoms can be several times too low. The layer's copies are spectators, and whatever the equation names is added to them. Every structure has that same count, which stay whole on the slab but are arranged anew, and its energy is taken against the layer alone, as its own search arranged it, which needn't be the lowest way. What is added can squeeze the spectators into the rest of a small cell, which can cost more than on a wide face at this coverage. Only a metal atom that is added, bare or in a complex, may bond to spectators, and not if one of its ligands is their like. Any other bond to one counts as another species, and so as another step. Whether such a layer would form, or last at a process's temperature, isn't tested here. Each reactant and product is at its lowest found, in a cell of its own with the whole layer. But SiH3CH3* was sought by landing the free molecule, so a lower form may lie behind a barrier. A path may pass through such a form, and the values still count from the given one.", "the_layer_alone_in_rev-vdW-DF2": {"copies_by_their_bonds": {"P to 1 Mo": 5}}, "search": "The learned potential PET-MAD began 18 scans and 40 guesses with the bonds half made, tried tops in 64 further arrangements of the spectators, and refined the lowest. DFT tried 2 of its lowest paths, and a lower one may exist. Moves between sites, of the spectators too, are taken to be faster than the step.", "known_errors": ["Against 15 barriers of small molecules on Ru, Rh, Ir and NiAl, derived from measurements (three are those of functionals that match molecular beams, one of them RPBE), the mean absolute error was 0.41 eV (46% of the mean size) in rev-vdW-DF2, 0.50 (55%) in r²SCAN+rVV10, 0.35 (39%) in optB88-vdW and 0.16 (18%) in RPBE. On average rev-vdW-DF2 put the 7 from the gas 0.56 eV (77%) too low, the 5 splittings on the surface 0.29 eV (31%) too low and the 3 recombinations 0.28 eV (22%) too high. In rev-vdW-DF2, 29 differences between them of over 0.2 eV (0.87 on average) were 58% off, and 86% had the right sign. So rev-vdW-DF2 missed our pass mark (0.2 eV and 25%, with differences under 50% off and 85% right in sign). RPBE met it. Trends between faces are barely tested. No measured case had a halogen, a precursor or a large ligand, or was on Mo or a silicide.", "That check is of clean faces. Among spectators only two values were checked, water's binding among O on Ru and CO's barrier to burning among O on Rh (with 0.44 of a layer, against the measured 0.5), and the mean absolute error was 0.18 eV (20% of the mean size) in rev-vdW-DF2, 0.33 (37%) in r²SCAN+rVV10, 0.18 (21%) in optB88-vdW and 0.27 (30%) in RPBE. These are too few for a pass.", "A lower arrangement may exist. A fragment that is no step's reactant has seldom had such a start.", "Of 161 random states and tops on covered faces, a search twice as long from another seed found one lower by over 0.1 eV for 29 (18%), by 1.12 eV at most, and only a higher one for 25. It found one for 1 of the 2 that had none.", "In 14 random cases with no spin in the narrower cells, VASP's r²SCAN+rVV10 gave the saddles' heights over their two ends within 0.008 eV of this program's on average (1.0% of their mean size), and 0.04 eV at worst."], "outcome": "The top is a saddle that was converged on DFT's forces, with a negative curvature along its mode. DFT relaxations from its two sides gave the structures before and after it. Those could stop at 0.05 eV/Å, so either may be a shelf and no true minimum.", "top_above_the_reactants_eV": {"covered": {"rev-vdW-DF2": 1.15, "r²SCAN+rVV10": 1.16, "optB88-vdW": 1.22, "RPBE": 1.35, "range": "0.20 eV, 16% of their mean size (0.07 eV without RPBE)"}, "clean": {"rev-vdW-DF2": 0.89, "r²SCAN+rVV10": 0.88, "optB88-vdW": 0.96, "RPBE": 0.99}}, "top_above_the_free_molecule_eV": {"covered": {"rev-vdW-DF2": 0.18, "r²SCAN+rVV10": 0.05, "optB88-vdW": 0.34, "RPBE": 1.46, "range": "1.41 eV, 278% of their mean size (0.29 eV without RPBE)", "signs": "agree"}, "clean": {"rev-vdW-DF2": -0.54, "r²SCAN+rVV10": -0.66, "optB88-vdW": -0.34, "RPBE": 0.24}}, "top_above_the_products_eV": {"covered": {"rev-vdW-DF2": 0.8, "r²SCAN+rVV10": 0.78, "optB88-vdW": 0.82, "RPBE": 0.88, "range": "0.10 eV, 12% of their mean size (0.04 eV without RPBE)"}, "clean": {"rev-vdW-DF2": 0.71, "r²SCAN+rVV10": 0.72, "optB88-vdW": 0.74, "RPBE": 0.76}}, "reaction_energy_eV": {"covered": {"rev-vdW-DF2": 0.35, "r²SCAN+rVV10": 0.38, "optB88-vdW": 0.4, "RPBE": 0.47, "range": "0.12 eV, 30% of their mean size (0.05 eV without RPBE)", "signs": "agree"}, "clean": {"rev-vdW-DF2": 0.18, "r²SCAN+rVV10": 0.16, "optB88-vdW": 0.22, "RPBE": 0.23}}, "rise_of_the_top_from_the_clean_face_eV": {"rev-vdW-DF2": 0.72, "r²SCAN+rVV10": 0.71, "optB88-vdW": 0.67, "RPBE": 1.22, "range": "0.55 eV, 66% of their mean size (0.05 eV without RPBE)", "signs": "agree"}, "entrance": "PET-MAD pressed the molecule through the layer onto the slab and lifted it off in several ways, and DFT relaxed only the highest point of the lowest one or two, with the height of its centre held and springs that keep its bonds from stretching far, which can raise it. A point whose layer then moved by over 0.8 Å is passed over, so the easiest way in may be lower. It lay 3.2 Å from the slab, and at -0.38 eV against the free molecule in rev-vdW-DF2. So no clear barrier over the gas was seen, but the potential may hide one further in. The layer moved by up to 0.6 Å in that relaxation, so a point further in may lie higher.", "rates": {"about": "By transition-state theory, at kT/h over the highest in free energy of the top and the two sides, with no tunnelling, diffusion or count of equivalent paths. Where two fragments meet, a constant is per site, and is to be multiplied by both coverages. The adsorbate's atoms vibrate harmonically on a rigid slab, with imaginary modes and those under 50 cm⁻¹ raised to that, which understates the entropy of what is loosely bound. They leave out the layer's own vibrations and the entropy of its arrangements.", "°C": [200, 300, 400], "forward": {"rev-vdW-DF2_zero_point_change_to_the_top_eV": -0.05, "rev-vdW-DF2_prefactor_over_the_top_at_300_°C_per_s": "2.8e+12", "log10_rate_constant_per_s": {"rev-vdW-DF2": [0.7, 2.8, 4.2], "r²SCAN+rVV10": [0.6, 2.7, 4.2], "optB88-vdW": [-0.1, 2.1, 3.7], "RPBE": [-1.4, 1.0, 2.8], "range": [2.1, 1.8, 1.4], "range_without_RPBE": [0.8, 0.7, 0.5]}}, "backward": {"rev-vdW-DF2_zero_point_change_to_the_top_eV": 0.01, "rev-vdW-DF2_prefactor_over_the_top_at_300_°C_per_s": "1.8e+12", "log10_rate_constant_per_s": {"rev-vdW-DF2": [3.6, 5.1, 6.2], "r²SCAN+rVV10": [3.8, 5.3, 6.3], "optB88-vdW": [3.4, 4.9, 6.0], "RPBE": [2.7, 4.4, 5.5], "range": [1.1, 0.9, 0.8], "range_without_RPBE": [0.4, 0.4, 0.3]}}, "from_the_gas": {"about": "Of an ideal gas that is trapped at every collision, and then either leaves or takes this step, on 15 sites a nm². It assumes a free way to where the path begins, which may be a ready hole in the layer, so the real chance may be orders of magnitude lower.", "collisions_per_site_and_s_at_10_Pa": [12000.0, 11000.0, 10000.0], "log10_chance_per_collision_if_the_way_in_is_free": {"rev-vdW-DF2": [-7.1, -6.7, -6.4], "r²SCAN+rVV10": [-5.6, -5.5, -5.3], "optB88-vdW": [-8.8, -8.0, -7.5], "RPBE": [-20.7, -17.9, -15.9], "range": [15.1, 12.4, 10.6], "range_without_RPBE": [3.2, 2.5, 2.2]}}}, "in_rev-vdW-DF2": {"apart": {"SiH3CH3*": "Si to 2 Mo and 2 Si; H to 1 Mo (×2)", "CH3*": "C to 1 Si", "SiH3*": "Si to 3 Mo and 1 Si; H to 1 Mo"}, "along_the_path": {"before": {"eV_against_the_top_on_the_structures_mesh": -1.02, "parting_C1–Si5_Å": 1.88, "bonded": "Si to 2 Mo and 2 Si; H to 1 Mo (×2)"}, "top": {"eV_against_the_top_on_the_structures_mesh": 0.0, "parting_C1–Si5_Å": 2.25, "bonded": "C to 1 Si; Si to 2 Mo and 2 Si; H to 1 Mo (×2)"}, "after": {"eV_against_the_top_on_the_structures_mesh": -0.65, "parting_C1–Si5_Å": 3.3, "bonded": "C to 1 Mo and 1 Si; H to 1 Mo (×3); Si to 2 Mo and 2 Si"}}, "at_the_top": {"bonds_to_the_slab_Å": {"C1–Si(s)": [2.15], "Si5–Si(s)": [2.46, 2.67], "Si5–Mo(s)": [2.49, 2.53], "H6–Mo(s)": [1.8], "H7–Mo(s)": [1.81]}, "own_bonds_Å": {"C1–H2": 1.1, "C1–H3": 1.1, "C1–H4": 1.1, "C1–Si5": 2.25, "Si5–H6": 1.73, "Si5–H7": 1.72, "Si5–H8": 1.48}, "bader_charge_e": -0.48, "bader_charges_e": {"C1": -0.71, "H2": 0.08, "H3": 0.05, "H4": 0.06, "Si5": 1.59, "H6": -0.47, "H7": -0.48, "H8": -0.59}, "work_function_eV": {"the_layer_alone": 5.36, "with_it": 4.99}, "wavenumbers_cm-1": "275i 169 201 232 272 340 373 556 583 589 684 725 738 1015 1096 1199 1370 1398 1562 1599 2198 2930 2992 3024", "to_the_nearest_spectators_Å": ["C1–F(l) 2.84", "H3–F(l) 2.96", "Si5–F(l) 3.27"], "structure_Å": "C1 0.00 0.00 2.22; H2 1.04 0.36 2.12; H3 0.09 -1.04 2.57; H4 -0.43 0.65 3.00; Si5 -2.10 -0.38 1.49; H6 -1.63 -2.04 1.32; H7 -2.63 1.25 1.36; H8 -2.57 -0.52 2.89; Si(s) -0.18 0.27 0.10; Mo(s) -1.81 -1.89 -0.47; Mo(s) -2.60 1.16 -0.45; Si(s) -4.20 -1.01 -0.04; F(l) 0.13 2.84 2.26; F(l) 1.64 -3.55 2.85; F(l) -4.95 0.35 2.92"}}, "notes": ["In RPBE the reactant lies above the free molecule at this structure, so barriers and rates from that state mean little there."], "run_times": ["a search for a fragment's layers with the learned potential PET-MAD (120 atoms): 2,661 s on 16 vCPUs (AMD EPYC).", "anneals by molecular dynamics, and relaxations with a learned potential, and not DFT (92 atoms): 115 s on one shared H100.", "relaxations with a learned potential, and not DFT (92 atoms): 2 s on one shared H100.", "rev-vdW-DF2 relaxation of a slab in our DFT code, 5 runs (92 atoms): 112 to 347 s each on 16 vCPUs (AMD EPYC, Intel Xeon).", "rev-vdW-DF2 single point on a slab in our DFT code, with a search for lower electronic states, 4 runs (92 to 100 atoms): 53 to 733 s each on 16 vCPUs (AMD EPYC, Intel Xeon).", "a search for a fragment's poses with the learned potential PET-MAD (80 atoms): 609 s on 16 vCPUs (AMD EPYC).", "a search for a step's saddles with the learned potential PET-MAD, 2 runs (80 to 100 atoms): 945 to 1,841 s each on 16 vCPUs (AMD EPYC, Intel Xeon).", "a search for a fragment's poses among spectators with the learned potential PET-MAD (100 atoms): 1,513 s on 16 vCPUs (Intel Xeon).", "rev-vdW-DF2 search for a saddle and its ends in our DFT code, with the learned potential PET-MAD choosing the steps (100 atoms): 2,076 s on 16 vCPUs (Intel Xeon).", "r²SCAN+rVV10 single point on a slab in our DFT code, with a search for lower electronic states, 2 runs (92 to 100 atoms): 255 to 548 s each on 16 vCPUs (AMD EPYC, Intel Xeon).", "optB88-vdW single point on a slab in our DFT code, with a search for lower electronic states, 2 runs (92 to 100 atoms): 71 to 302 s each on 16 vCPUs (AMD EPYC, Intel Xeon).", "RPBE single point on a slab in our DFT code, with a search for lower electronic states, 2 runs (92 to 100 atoms): 54 to 152 s each on 16 vCPUs (AMD EPYC, Intel Xeon).", "rev-vdW-DF2 force constants of an adsorbate by finite differences in our DFT code, 2 runs (100 atoms): 681 to 1,741 s each on 16 vCPUs (Intel Xeon)."]}